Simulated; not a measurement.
{"formula": "Zr4ZnC2Sb", "space_group": "P-6m2", "property": "orbital make-up of the electronic states", "method": {"name": "r²SCAN, with Löwdin's projections of the states", "program": "our DFT code", "known_error": "In our tests on 61 crystals, our DFT code and VASP agreed within 0.05 eV on a centre and 1 point on a share nine times in ten, but another choice of orbitals often changes a share by 10 to 60% of itself, and typically moves a centre by 0.1 eV, or by 0.3 for an early metal's d and 0.7 for a metal's p."}, "notes": ["Our DFT code projects the states on free atoms' orbitals, made orthogonal by Löwdin's method, and our own script averages over energy, so counts and shares are approximate.", "A shell's centre is the mean energy of the middle 80% of its filled states, over all its element's atoms, and its marks are the means around their 10% and 90% points. Its count includes its share of the bonds, so a formally empty shell has one too.", "In our tests against measurement (in arXiv:1505.05245 and arXiv:2007.11150), r²SCAN put the d states of Zn and Cd 1.6 to 3.2 eV too high.", "Energies are from the Fermi level, and states are counted down to −17 eV. A shell may have gaps between its marks, so its centre is a mean and needn't be a level. Weight in a distant band can pull a mark far out, and the centre too.", "Densities of states are of both spins, and are converged to about 5%, except beside narrow peaks and in dips. Those at the Fermi level are averaged over about 0.1 eV, so beside a steep edge they take in its tail.", "The rest of the states lies in shells that aren't named, such as most elements' outer s, or in no orbital, as between the atoms. Most metals' empty p shells aren't projected on, so their neighbours' counts and shares take in part of that weight.", "These states are calculated without spin–orbit coupling, which would split Sb 5p."], "values": {"filled_shells": {"Zr 4d": {"electrons_per_atom": 3.0, "centre_eV": -2.54, "lower_mark_eV": null, "upper_mark_eV": -0.4}, "Zn 3d": {"electrons_per_atom": 9.9, "centre_eV": -6.82, "lower_mark_eV": -6.9, "upper_mark_eV": -6.7}, "C 2p": {"electrons_per_atom": 3.3, "centre_eV": -3.25, "lower_mark_eV": -4.5, "upper_mark_eV": -2.4}, "Sb 5s": {"electrons_per_atom": 1.6, "centre_eV": -10.08, "lower_mark_eV": -12.0, "upper_mark_eV": -6.1}, "Sb 5p": {"electrons_per_atom": 3.5, "centre_eV": -3.68, "lower_mark_eV": null, "upper_mark_eV": -1.3}}, "states_at_the_fermi_level_per_eV_per_atom": 0.51, "mean_states_per_eV_per_atom_in_ranges_from_the_fermi_level": {"−1.5 to 0 eV": 0.5, "−0.3 to 0 eV": 0.55, "0 to 0.3 eV": 0.56, "0 to 1.5 eV": 0.46}, "shares_at_the_fermi_level_percent": {"Zr 4d": 65, "Sb 5p": 14, "C 2p": 6, "Sb 5s": 1, "the rest": 14}, "states_at_the_fermi_level_per_eV_per_atom_of_its_element": {"Zr 4d": 0.67, "Zn 3d": 0.016, "C 2p": 0.12, "Sb 5s": 0.027, "Sb 5p": 0.56}}, "structure": {"cell": {"a": 3.379, "c": 14.155}, "sites": [["Zr", "2g", 0, 0, 0.3358], ["Zr", "2h", "1/3", "2/3", 0.1592], ["Zn", "1a", 0, 0, 0], ["C", "2i", "2/3", "1/3", 0.2474], ["Sb", "1d", "1/3", "2/3", 0.5]], "relaxed_in": "r²SCAN", "starting_structure": "a calculated one from the Open Quantum Materials Database"}, "ground_state": {"method": "r²SCAN", "program": "our DFT code", "energy_above_hull_meV_per_atom": 116, "magnetic_order": "none"}, "notes_on_the_results": {"notes": ["Part of Zr 4d lies far down, among the s bands, which pull its lower mark down to −7.4 eV, so that isn't given as a value.", "Part of Sb 5p lies far down, among the s bands, which pull its lower mark down to −6.5 eV, so that isn't given as a value.", "Within 1.5 eV of the Fermi level the density of states, per eV and atom and averaged over about 0.1 eV, is highest (0.75) at −0.35 eV. It stays above half of that from −1.13 to +0.38 eV. Within 1.5 eV of the Fermi level it is lowest (0.28) at +0.55 eV."]}, "run_times": {"this_property": ["Our DFT code, r²SCAN single point with density of states (8 atoms, 432 k-points, 2,420-point k-mesh for the density of states): 92 s on 4 vCPUs (Intel Xeon)."]}}